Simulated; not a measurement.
{"formula": "Ti8VSn2", "space_group": "Immm", "property": "plasma frequency and Fermi velocity", "method": {"name": "r²SCAN", "program": "The DFT code and BoltzTraP2 26.3.1", "known_error": "In our tests on 28 metals, its plasma frequencies missed the measured ones by 13% in the median and were mostly too high, most of all in the magnets Fe and FeSn, at 1.7 and 2.6 times the measured."}, "notes": ["BoltzTraP2 interpolated the bands from 3219 irreducible k-points. The sums over the Fermi surface are at 300 K, without spin–orbit coupling, averaged over magnetic domains. The plasma frequency is Drude's, unscreened. All electrons are taken to have one mean free path λ, which isn't calculated. Correlations that make electrons heavier are left out.", "These are the figures of the magnetic order that is given, and can change much with that order.", "The remaining notes are on the crystal's structure and ground state.", "r²SCAN can give a metal moments that are too large, or that the real one lacks, and can choose the wrong order."], "caution": "The crystal's structure or ground state is in some doubt; see the notes after the results.", "values": {"plasma_frequency_eV": 1.44, "rms_fermi_velocity_1e5_m_per_s": 1.41, "resistivity_times_mean_free_path_1e-16_ohm_m2": 36.1, "lowest_plasma_frequency_eV": 1.1, "highest_plasma_frequency_eV": 1.85, "resistivity_times_mean_free_path_along_best_axis_1e-16_ohm_m2": 23.7, "resistivity_times_mean_free_path_along_worst_axis_1e-16_ohm_m2": 56.0}, "structure": {"cell": {"a": 4.739, "b": 6.289, "c": 13.142}, "sites": [["Ti", "4g", 0, 0.2637, 0], ["Ti", "4i", 0, 0, 0.1674], ["Ti", "8l", 0, 0.2229, 0.3719], ["V", "2b", 0, 0.5, 0.5], ["Sn", "4j", 0.5, 0, 0.308]], "relaxed_in": "r²SCAN", "starting_structure": "a calculated one from the Alexandria database"}, "ground_state": {"method": "r²SCAN", "program": "dft", "energy_above_hull_meV_per_atom": 68, "magnetic_order": "antiferromagnetic"}, "notes_on_the_results": {"notes": ["The plasma frequency is 1.85 eV along a, 1.27 along c and 1.10 along b, with a root mean square of 1.44. On their own k-mesh, these sums have 0.71 states per eV and atom at the Fermi level.", "The resistivity times λ is 23.7 × 10⁻¹⁶ Ω m² along a, 43.6 along c and 56.0 along b, with a harmonic mean of 36.1.", "The remaining notes are on the crystal's structure and ground state.", "In its magnetic order, a distortion shifts atoms by up to 0.01 Å, which is averaged out in the structure that is given."]}, "run_times": {"this_property": ["r²SCAN single point with band energies, 18 runs (22 atoms, 288 k-points, spin-polarised): from 76 s (bands at 58 k-points) to 4.5 min (bands at 320 k-points) on 16 vCPUs (AMD EPYC), summing to 49 min.", "BoltzTraP2, band interpolation and Boltzmann transport, 4 runs (22 atoms): from 5 s (28 bands, 168 irreducible k-points) to 10 s (28 bands, 1,171 irreducible k-points) on 4 vCPUs (Intel Xeon), summing to 26 s.", "BoltzTraP2, band interpolation and Boltzmann transport (22 atoms, 28 bands, 3,219 irreducible k-points): 33 s on 32 vCPUs (Intel Xeon).", "Together these used 13 vCPU-hours."]}}